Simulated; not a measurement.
{"formula": "VGe2", "space_group": "P6_222", "property": "surface energy and work function", "of": {"face": "(1 0 -1 0)", "terminations": ["V, with 2 Ge at 0.69 Å beneath it as cut", "2 Ge, with Ge at 0.69 Å beneath it as cut"]}, "method": {"name": "r²SCAN on a slab", "program": "dft"}, "notes": ["The cut breaks 28.6 V–Ge (2.59 to 2.76 Å), 22.3 Ge–Ge (2.59 to 2.76 Å) and 6.4 V–V (3.24 Å) bonds per nm², for the two new faces together.", "The slab's two sides differ, so its energy and stress are their means, and any pair of numbers is in the order of the terminations.", "The slab is bare and stoichiometric. A learned potential (PET-OMat) chose its cut and starting positions, from which r²SCAN relaxed it, with its middle held."], "caution": "Some of these results are doubtful; see the notes after them.", "values": {"mean_surface_energy_J_per_m2": null, "work_function_eV": null}, "structure": {"cell": {"a": 4.775, "c": 6.582}, "sites": [["V", "3c", 0.5, 0, 0], ["Ge", "6i", 0.1662, 0.3324, 0]], "relaxed_in": "r²SCAN", "starting_structure": "a calculated one from the Materials Project", "slab": {"atoms": 27, "thickness_A": 12.4, "surface_cell": {"a": 4.78, "b": 6.58, "gamma": 90.0}}}, "ground_state": {"method": "r²SCAN", "program": "dft", "energy_above_hull_meV_per_atom": 95, "magnetic_order": "ferromagnetic"}, "notes_on_the_results": {"notes": ["The slab, or the cell that it's set against, may not have kept the crystal's state of spins and orbitals. So its figures are unreliable, and none is given as a value.", "The remaining notes are on the crystal's structure and ground state.", "Learned potentials relaxed some other structures of this formula and put them higher, and DFT didn't calculate them, so one may still be lower.", "DFT often gives a metal weak moments that the real one lacks, so this one's may not be real."], "on_the_method": {"known_error": "None applies, since it gives no value."}}, "run_times": {"this_property": ["The learned potential PET-OMat, first guess at the structure, which DFT may not use (9 atoms): 9 s on 4 vCPUs (AMD EPYC).", "The learned potential PET-OMat, screening and relaxations of candidate slabs, 3 runs (at most 96 atoms): from 31 s (1 face) to 2.2 min (14 faces) on 16 vCPUs, summing to 3.4 min.", "r²SCAN relaxation in a fixed cell, with its SCF unconverged, 3 runs (spin-polarised, cell with vacuum): from 33 min (45 atoms, 25 k-points) to 60 min (54 atoms, 24 k-points) on 16 vCPUs, summing to 2.2 h.", "r²SCAN relaxation in a fixed cell, 3 runs (spin-polarised, cell with vacuum): from 91 min (45 atoms, 25 k-points, 5 steps) to 3.5 h (54 atoms, 24 k-points, 5 steps) on 32 vCPUs, summing to 7.7 h.", "r²SCAN relaxation in a fixed cell, 2 runs (spin-polarised, cell with vacuum): 2.2 min (18 atoms, 64 k-points, 3 steps) and 17 min (27 atoms, 48 k-points, 4 steps) on 16 vCPUs.", "r²SCAN single point, 9 runs (spin-polarised): from 60 s (9 atoms, 1,440 k-points) to 1.9 h (54 atoms, 60 k-points, cell with vacuum) on 16 vCPUs, summing to 3.0 h.", "r²SCAN single point (54 atoms, 54 k-points, spin-polarised, cell with vacuum): 25 min on 32 vCPUs (AMD EPYC).", "Together these used 350 vCPU-hours.", "These runs were for 5 cuts of its faces together."]}}